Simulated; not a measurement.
{"formula": "FeRhS4", "space_group": "P2_1/c", "property": "magnetic ordering temperature, exchange couplings and magnons", "method": {"name": "r²SCAN linear response, with a classical Monte Carlo", "program": "The DFT code and UppASD 6.0.2"}, "notes": ["The spins are turned slightly, with all the electrons free to relax, and the energy is mapped on E = −Σ J e·e over pairs of unit vectors, so a positive J favours parallel spins.", "The Curie–Weiss temperature is much rougher than an ordering temperature, and can have the wrong sign where couplings compete.", "A coupling's neighbours are the number of such pairs that an atom of its first site has, on average.", "The remaining notes are on the crystal's structure and ground state.", "Without a U, r²SCAN can turn an insulating sulfide or selenide with moments into a metal, as r²SCAN did GaV₄S₈ in our tests, though most such metals had no gap in HSE06 either."], "caution": "Some of these results are doubtful; see the notes after them.", "structure": {"cell": {"a": 5.564, "b": 5.561, "c": 5.561, "beta": 90.39}, "sites": [["Fe", "2a", 0, 0, 0], ["Rh", "2d", 0.5, 0, 0.5], ["S", "4e", 0.1039, 0.1208, 0.6214], ["S", "4e", 0.3747, 0.6078, 0.6072]], "relaxed_in": "r²SCAN", "starting_structure": "a calculated one, made by putting other elements into a structure from the Materials Project or the Crystallography Open Database and relaxing it with the learned potential PET-OMat"}, "values": {"curie_temperature_K": 161, "mean_field_temperature_K": 173, "curie_weiss_temperature_K": 173, "model_keeps_the_order": true, "magnon_bandwidth_meV": 117, "mean_spins_with_what_they_induce_μB": {"Fe": 0.86}, "chief_couplings": [{"pair": "Fe–Fe", "distance_Å": 3.93, "neighbours": 4, "J_meV": 2.16}, {"pair": "Fe–Fe", "distance_Å": 5.56, "neighbours": 6, "J_meV": 1.19}, {"pair": "Fe–Fe", "distance_Å": 6.8, "neighbours": 4, "J_meV": 0.79}, {"pair": "Fe–Fe", "distance_Å": 6.83, "neighbours": 4, "J_meV": 1.24}, {"pair": "Fe–Fe", "distance_Å": 7.87, "neighbours": 4, "J_meV": 0.85}, {"pair": "Fe–Fe", "distance_Å": 7.87, "neighbours": 4, "J_meV": 0.41}, {"pair": "Fe–Fe", "distance_Å": 7.89, "neighbours": 2, "J_meV": 0.69}, {"pair": "Fe–Fe", "distance_Å": 8.79, "neighbours": 4, "J_meV": 0.43}, {"pair": "Fe–Fe", "distance_Å": 8.79, "neighbours": 4, "J_meV": 0.29}]}, "ground_state": {"method": "r²SCAN", "program": "dft", "energy_above_hull_meV_per_atom": 64, "magnetic_order": "ferromagnetic"}, "notes_on_the_results": {"notes": ["In this calculation it is a metal. The moment on Rh (0.28 μB) counts as induced, and not as a spin. Induced moments are by Hirshfeld's partitioning.", "All of one atom's couplings add up to: Fe +44.8 meV. The model fades them out between 12 and 24 Å, and each sum is of the faded ones, though the chief couplings are given whole. Couplings that aren't listed change these sums markedly.", "In the model this order is stable against every small turn, so no spiral, canting or other order lies lower.", "Moments this small change their size as they turn, which the model leaves out, so the temperatures may be wrong by a factor of two or more.", "The magnons are from linear spin-wave theory without anisotropy, and the stiffness D of ħω = Dq² is 1140 meV Å², the geometric mean of three principal values that run from 1000 to 1200. That is an exchange stiffness A of 4.6 pJ/m. But the long waves depend too much on distant couplings for that to be given as a value. The higher magnons would be broadened by the electrons' spin flips. The model holds these small moments at a fixed size, so its magnons may be far off.", "The response is on a k-mesh of 500 points, with a smearing of 0.1 eV.", "A metal's distant couplings converge slowly. In our test on 142 metals of up to 16 atoms, by the force theorem, a k-mesh 1.5 times as fine, with the couplings faded out by 36 Å, changed the mean-field temperature by a median 1%. It changed those stiffnesses and magnon speeds that we would give as values by a median 3%, and one in ten by over 14%, and it reversed the order's stability against small turns in 9 of the metals.", "The remaining notes are on the crystal's structure and ground state.", "DFT often gives a metal weak moments that the real one lacks, so this one's may not be real."]}, "run_times": {"this_property": ["r²SCAN single point (12 atoms, 90 k-points, spin-polarised, light settings): 17 s on 4 vCPUs (Intel Xeon).", "r²SCAN single point with exchange couplings (12 atoms, 500 k-points, spin-polarised): 8.9 min on 8 vCPUs (Intel Xeon).", "UppASD, classical Heisenberg Monte Carlo temperature scan with the model's ground state and spin waves (2 spins and 696 couplings per cell, supercells of some thousands of spins): 5.1 min on 2 vCPUs (AMD EPYC).", "Together these used 82 vCPU-minutes."]}}